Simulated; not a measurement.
{"formula": "Na2HgGeO4", "space_group": "Pmn2_1", "property": "orbital make-up of the electronic states", "method": {"name": "r²SCAN, with Löwdin's projections of the states", "program": "our DFT code", "known_error": "In our tests on 61 crystals, our DFT code and VASP agreed within 0.05 eV on a centre and 1 point on a share nine times in ten, but another choice of orbitals often changes a share by 10 to 60% of itself, and typically moves a centre by 0.1 eV, or by 0.3 for an early metal's d and 0.7 for a metal's p."}, "notes": ["Our DFT code projects the states on free atoms' orbitals, made orthogonal by Löwdin's method, and our own script averages over energy, so counts and shares are approximate.", "A shell's centre is the mean energy of the middle 80% of its filled states, over all its element's atoms, and its marks are the means around their 10% and 90% points. Its count includes its share of the bonds, so a formally empty shell has one too.", "What a shell has below the lowest energy that is counted, as in the 2s bands of N, O and F, is left out, so its count can be short.", "Energies are from the valence-band top, and states are counted down to −12 eV, or −17 for Hg 5d and Ge 4s. A shell may have gaps between its marks, so its centre is a mean and needn't be a level. Weight in a distant band can pull a mark far out, and the centre too.", "The shares of the highest filled and the lowest empty state are means over any states that are degenerate with them. Those within 0.3 eV can differ, since a flatter band nearby can outweigh that state.", "These states are calculated without spin–orbit coupling, which would split Hg 5d.", "The remaining notes are on the crystal's structure and ground state.", "The gap in r²SCAN is typically 20 to 30% too narrow, by our tests."], "caution": "Some of these results are doubtful; see the notes after them.", "structure": {"cell": {"a": 6.786, "b": 6.206, "c": 5.599}, "sites": [["Na", "4b", 0.246, 0.1655, 0], ["Hg", "2a", 0, 0.3463, 0.4999], ["Ge", "2a", 0, 0.6656, 0.0078], ["O", "2a", 0, 0.3974, 0.9067], ["O", "2a", 0, 0.6726, 0.3211], ["O", "4b", 0.2093, 0.8097, 0.9052]], "relaxed_in": "r²SCAN", "starting_structure": "a calculated one from the Alexandria database"}, "values": {"filled_shells": {"Hg 5d": {"electrons_per_atom": 9.9, "centre_eV": -4.6, "lower_mark_eV": -5.3, "upper_mark_eV": -1.9}, "Ge 4s": {"electrons_per_atom": 0.5, "centre_eV": -6.22, "lower_mark_eV": -6.5, "upper_mark_eV": -4.2}, "Ge 4p": {"electrons_per_atom": 1.0, "centre_eV": -3.15, "lower_mark_eV": -5.0, "upper_mark_eV": -1.9}, "O 2p": {"electrons_per_atom": 5.1, "centre_eV": -1.63, "lower_mark_eV": -4.8, "upper_mark_eV": -0.2}}, "shares_within_0.3_eV_of_the_valence_band_top_percent": {"O 2p": 88, "Hg 5d": 9, "the rest": 2}, "shares_within_0.3_eV_of_the_conduction_band_bottom_percent": {"O 2p": 20, "Ge 4s": 3, "Hg 5d": 1, "the rest": 77}, "shares_of_the_highest_filled_state_percent": {"O 2p": 87, "Hg 5d": 11, "the rest": 2}, "shares_of_the_lowest_empty_state_percent": {"O 2p": 16, "Ge 4s": 3, "Hg 5d": 1, "the rest": 81}}, "ground_state": {"method": "r²SCAN", "program": "our DFT code", "energy_above_hull_meV_per_atom": 35, "magnetic_order": "none"}, "notes_on_the_results": {"notes": ["The rest of the states lies in shells that aren't named, such as most elements' outer s, or in no orbital, as between the atoms. At the conduction-band bottom it is so large that the named shells are a poor description. Most metals' empty p shells aren't projected on, so their neighbours' counts and shares take in part of that weight."]}, "run_times": {"this_property": ["Our DFT code, r²SCAN single point with density of states (16 atoms, 80 k-points, 720-point k-mesh for the density of states): 81 s on 16 vCPUs (Intel Xeon)."]}}